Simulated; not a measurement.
{"formula": "BaCu", "space_group": "P6_3/mmc", "property": "plasma frequency and Fermi velocity", "method": {"name": "r²SCAN+rVV10", "program": "The DFT code and BoltzTraP2 26.3.1", "known_error": "In our tests on 28 metals, its plasma frequencies missed the measured ones by 13% in the median and were mostly too high, most of all in the magnets Fe and FeSn, at 1.7 and 2.6 times the measured."}, "notes": ["BoltzTraP2 interpolated the bands from 966 irreducible k-points. The sums over the Fermi surface are at 300 K, without spin–orbit coupling. The plasma frequency is Drude's, unscreened. All electrons are taken to have one mean free path λ, which isn't calculated. Correlations that make electrons heavier are left out."], "caution": "Some of these results are doubtful; see the notes after them.", "structure": {"cell": {"a": 4.425, "c": 16.42}, "sites": [["Ba", "4f", "1/3", "2/3", 0.6247], ["Cu", "2b", 0, 0, 0.25], ["Cu", "2c", "1/3", "2/3", 0.25]], "relaxed_in": "r²SCAN+rVV10", "starting_structure": "a calculated one from the Materials Project"}, "values": {"plasma_frequency_eV": 2.74, "rms_fermi_velocity_1e5_m_per_s": 4.49, "resistivity_times_mean_free_path_1e-16_ohm_m2": 32.1, "lowest_plasma_frequency_eV": 2.52, "highest_plasma_frequency_eV": 2.84, "resistivity_times_mean_free_path_along_best_axis_1e-16_ohm_m2": 30.1, "resistivity_times_mean_free_path_along_worst_axis_1e-16_ohm_m2": 37.1}, "ground_state": {"method": "r²SCAN+rVV10", "program": "dft", "energy_above_hull_meV_per_atom": 0, "magnetic_order": "none"}, "notes_on_the_results": {"notes": ["The plasma frequency is 2.84 eV in the ab plane and 2.52 along c, with a root mean square of 2.74.", "The resistivity times λ is 30.1 × 10⁻¹⁶ Ω m² in the ab plane and 37.1 along c, with a harmonic mean of 32.1.", "These figures aren't quite converged: between the two densest k-meshes that were used, the lowest, the middle and the highest plasma frequency differ by 0.37, 0.08 and 0.08 eV, and their root mean square by 3%.", "A check of the slopes at some points suggests that the interpolation makes the plasma frequency about 4% too low.", "The remaining notes are on the crystal's structure and ground state.", "Learned potentials relaxed some other structures of this formula and put them higher, and DFT didn't calculate them, so one may still be lower."]}, "run_times": {"this_property": ["r²SCAN+rVV10 single point with band energies (8 atoms, 243 k-points, bands at 32 k-points): 36 s on 4 vCPUs (AMD EPYC).", "r²SCAN+rVV10 single point with band energies, 8 runs (8 atoms, 243 k-points): from 10 s (bands at 192 k-points) to 69 s (bands at 966 k-points) on 16 vCPUs, summing to 3.8 min.", "BoltzTraP2, band interpolation and Boltzmann transport, 5 runs (8 atoms, 5 bands): from 3 s (32 irreducible k-points) to 11 s (966 irreducible k-points) on 4 vCPUs (AMD EPYC), summing to 27 s.", "Together these used 65 vCPU-minutes."]}}